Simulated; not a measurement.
{"formula": "Tl2MnGeTe4", "space_group": "I-42m", "property": "dielectric response", "method": {"name": "r²SCAN+rVV10 finite displacements for the vibrations and the Born charges, by forces and Berry phases, and PBEsol+U (U = 3.9 eV on Mn) perturbation theory for the electronic permittivity, at 0 K, in its magnetic order and averaged over that order's domains", "program": "dft", "known_error": "In our tests on magnetic insulators, nearly all with a U, PBEsol's electronic permittivity on its own structures was typically 17% above the measured one (17 crystals, whose mean errors ran from 5 to 40%), and in CrN, where it stood in as it does here, both permittivities were about 35% above those of one measured film."}, "notes": ["The values leave out spin–orbit coupling.", "The remaining notes are on the crystal's structure and ground state.", "Without a U, the gap in r²SCAN+rVV10 of a compound with moments on an open d shell can be several times too narrow.", "With spin–orbit coupling a gap in r²SCAN+rVV10 is usually too narrow, so it needn't be nearer the real one than the gap without.", "r²SCAN+rVV10 can choose the wrong magnetic order, or give one to a crystal that really has none."], "caution": "Some of these results are doubtful; see the notes after them.", "structure": {"cell": {"a": 8.46, "c": 6.931}, "sites": [["Tl", "4c", 0, 0.5, 0], ["Mn", "2a", 0, 0, 0], ["Ge", "2b", 0, 0, 0.5], ["Te", "8i", 0.1711, 0.1711, 0.265]], "relaxed_in": "r²SCAN+rVV10", "starting_structure": "a measured one from the Crystallography Open Database"}, "values": {"static_permittivity": null, "electronic_permittivity": null, "ionic_permittivity": null, "refractive_index": null, "principal_refractive_indices": null, "birefringence": null, "reflectance_below_the_gap": null, "electronic_polarisability_Å3_per_formula_unit": null, "static_permittivity_tensor": null, "electronic_permittivity_tensor": null, "born_charges_e": null, "infrared_active_frequencies_cm-1": null, "permittivity_that_each_adds": null, "other_optical_frequencies_cm-1": null, "highest_polar_longitudinal_frequency_cm-1": null}, "ground_state": {"method": "r²SCAN+rVV10", "program": "dft", "energy_above_hull_meV_per_atom": 0, "magnetic_order": "antiferromagnetic"}, "notes_on_the_results": {"notes": ["Those differ slightly, which adds to the error of any difference between the runs, and can by itself fail a check.", "Perturbation theory here doesn't take r²SCAN with spin, so the electronic permittivity is PBEsol+U's, on the same structure. HSE06 gave no electronic permittivity. The response to a field didn't converge with the k-points of our usual mesh, and no finer one was run. So PBEsol stood in for HSE06, with a U of 3.9 eV on Mn. In our tests PBEsol+U's value was 8 to 34% above HSE06's in seven magnets, and 81% in one with a narrow gap, so it doesn't compare well with another crystal's in HSE06.", "The numbers that follow are only as calculated, and are too unsure to count as results. In PBEsol+U the least direct gap is only 0.28 eV, under our limit of 0.3 eV, below which the response to a field may not be converged.", "Electronic permittivity ε∞, with the ions held: 14.26 in the plane of a and b and 14.44 along c, with a mean of 14.32. Well below the gap and above the vibrations, the mean gives a refractive index of 3.785, and the birefringence is 0.024, with the higher index for a field along c.", "Born charges in e, as means over directions: Tl +2.51 (principal values +2.04, +2.62 and +2.87), Mn +2.12 (principal values +1.50, +1.50 and +3.36), Ge +2.44 (principal values +2.17, +2.17 and +2.98), Te −2.40 (principal values −2.80, −2.43 and −1.95).", "Static permittivity, with the ions free and the cell held: 27.0 in the plane of a and b and 34.6 along c, with a mean of 29.5. Of the 15.2 that the ions add to the mean permittivity, 5.71 comes from the vibration at 27 cm⁻¹ (kinetic energy 61% Tl and 31% Te), 4.31 from that at 41 cm⁻¹ (53% Tl and 34% Te) and 1.75 from that at 85 cm⁻¹ (87% Te). The lowest vibration that adds 0.1 or more is at 25 cm⁻¹ (94% Tl), and adds 1.27. The polar vibrations' mean frequency, weighted by what each adds and taken over inverse squares, is 35 cm⁻¹.", "Optical vibrations at Γ, without the longitudinal shift, in cm⁻¹: 25* (×2), 27*, 36, 41* (×2), 53* (×2), 79, 83, 85* (×2), 95*, 108, 135, 158* (×2), 185*, 213* (×2), 227*. Those marked * are infrared-active. The lowest optical vibration's kinetic energy is 94% Tl, and the highest one's 57% Ge, 24% Te and 18% Mn. With the field that a long polar wave brings, the highest frequency in any direction is 228 cm⁻¹, and that vibration's kinetic energy is 63% Ge, 25% Te and 12% Mn.", "A comparison in PBEsol, with a U of 3.9 eV on Mn, without dispersion forces, on the crystal relaxed again, gave no result. In PBEsol+U the crystal has no gap, so it screens a steady field completely. That relaxation, and any run in PBEsol with phonons or Berry phases, count in this record's times, but not in its values.", "The remaining notes are on the crystal's structure and ground state.", "A non-collinear magnetic order, of which none was calculated, is likely to be lower.", "In its magnetic order, a distortion shifts atoms by up to 0.02 Å, which is averaged out in the structure that is given."]}, "run_times": {"this_property": ["r²SCAN+rVV10 finite-difference Γ-point phonons with their ground state (16 atoms, 96 k-points, spin-polarised): 18 min on 16 vCPUs (Intel Xeon).", "r²SCAN+rVV10 single point with Berry-phase polarisation, 25 runs (16 atoms, 144 k-points, spin-polarised): 39 s to 4.9 min each on 16 vCPUs, summing to 53 min.", "HSE06 single point (16 atoms, 18 k-points, spin-polarised): 3.5 min on 16 vCPUs (Intel Xeon).", "HSE06 DFPT permittivity and Born charges with their ground state (16 atoms, 18 k-points, spin-polarised): 1.7 h on 32 vCPUs (Intel Xeon).", "PBEsol+U single point, 6 runs (16 atoms, spin-polarised): from 11 s (16 k-points, light settings) to 24 s (24 k-points) on 4 vCPUs, summing to 1.8 min.", "PBEsol+U single point, 2 runs (16 atoms, spin-polarised): 24 s (96 k-points) and 24 s (128 k-points) on 16 vCPUs.", "PBEsol+U search for the lowest filling of the orbitals, 3 runs (16 atoms, 9 k-points, spin-polarised, light settings): 22 to 43 s each on 4 vCPUs, summing to 87 s.", "PBEsol+U single point with band energies, 6 runs (16 atoms, 96 k-points, spin-polarised): from 26 s (bands at 20 k-points) to 60 s (bands at 44 k-points) on 16 vCPUs, summing to 4.3 min.", "PBEsol+U DFPT permittivity and Born charges with their ground state (16 atoms, 96 k-points, further k-points of its own for the field's response, spin-polarised): 23 min on 16 vCPUs (Intel Xeon).", "r²SCAN+rVV10 finite-difference Γ-point phonons with their ground state (16 atoms, 360 k-points, spin-polarised): 6.2 h on 16 vCPUs (Intel Xeon).", "PBEsol+U relaxation, 3 runs (16 atoms, spin-polarised): from 21 s (96 k-points, 2 steps) to 36 s (48 k-points, 7 steps) on 16 vCPUs (AMD EPYC), summing to 86 s.", "Together these used 182 vCPU-hours."]}}